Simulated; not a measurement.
{"material": "Hg", "space_group": "P6/mmm (191)", "method": "Plane-wave PAW DFT in our DFT code, on a perfect, fully ordered crystal, which may really be disordered, or stable only at another pressure or temperature. The main method, r²SCAN, relaxed it at 0 K within its space group, and searched its primitive cell for a lower electronic or magnetic state. Its Fermi surface is in r²SCAN, PBEsol, LAK (the meta-GGA of Lebeda, Aschebrock and Kümmel), HSE06 and r²SCAN with spin–orbit coupling, all from that structure and any moments, with no further search. Spin–orbit coupling is left out unless it's named. The interpolated bands were cut into sheets at a row of energies, for a thermal mean at 295 K, and Chambers's formula was summed over the electrons' semiclassical orbits on them, without magnetic breakdown. Except in any section on phonons, the scattering isn't calculated. Every state is assumed to have either the same mean free path λ or the same relaxation time, whose size then cancels from the weak-field Hall coefficient.", "definitions": "The Hall tensor R is that of E = (R B) × J, and is negative for electrons. Its mean is a third of its trace. The Hall density is 1/|eR|, from that mean, and counts the carriers only for a single round pocket. ρλ is the resistivity times an equal path, and its mean is that of the mean conductivity. The Hall mobility is the size of the mean R over the mean resistivity, so in an anisotropic metal it mixes directions. It's left out where the anisotropy is extreme, or puts it above the mobility for every choice of axes. The ballistic conductance is per area of the named plane. x lies along a, y in the plane of a and b, and z at right angles to both.", "tests": "Our tests, as shares of a Hall tensor's largest component (or of 0.5e-10 m³/C, if that is more), for assumed scattering: in the main method, finer meshes and sheets moved about 4,000 metals' tensors at 0 K by a median 0.3%, about one in 100 by over 10%, and the worst by 56%. Our own sum over the triangles stands in for the orbits where the usual sheets failed, where ρλ differs over tenfold between directions, or where the tensors at 0 and 295 K lie very far apart. In PBEsol, VASP with BoltzTraP2 repeated 131 cells of up to 8 atoms within a median 2.5% for equal paths and 5% for equal times, though a tenth were over about 20% off, and the worst 73%. The finer settings moved the mean transverse magnetoresistance at 100 T nm by a median 0.3% of itself and up to 20%, where it's over 0.001%. HSE06's k-mesh is twice as coarse as the others', and neither it nor the phonons' meshes were tested.", "lab_check": "Our Hall coefficients missed their lab check, which was fixed beforehand for equal paths. In 16 nonmagnetic elements at room temperature, the main method's differed from the measured ones by a median 59%, and had the wrong sign in 5 of the 14 that aren't near zero. For equal times they differed by 41%, with one of those signs wrong and another value near zero, and with the phonons' own scattering by 24% (in 15), with none wrong. Most of the measurements were taken at second hand, and one doubtful one was left out.", "series": ["Elemental metals: Hall coefficients"], "doubts": ["Some of these results are doubtful; see the notes after them."], "with_the_phonons'_scattering": {"method": "The linearised Boltzmann equation was solved at 295 K, at each functional's own 0 K lattice and without spin–orbit coupling, with harmonic phonons and their couplings from density-functional perturbation theory. It leaves out thermal expansion, anharmonicity, defects and all other scattering. The mean free path is ρλ over the resistivity, averaged over three axes.", "no_result": {"r²SCAN": "Its harmonic phonons have imaginary modes, of up to 1.9i meV, beside which the scattering has no converged value.", "PBEsol": "Its harmonic phonons have imaginary modes, of up to 1.5i meV, beside which the scattering has no converged value.", "RPBE": "It stopped with an error."}}, "Hall_coefficient_at_295_K_for_assumed_scattering_1e-10_m3_C": {"r²SCAN": {"equal_mean_free_paths": {"field along a": -12.1, "field along c": -10.8, "mean": -11.7}, "equal_relaxation_times": {"field along a": -6.02, "field along c": -6.78, "mean": -6.27}}, "PBEsol": {"equal_mean_free_paths": {"field along a": -11.3, "field along c": -9.52, "mean": -10.7}, "equal_relaxation_times": {"field along a": -6.41, "field along c": -6.17, "mean": -6.33}}, "LAK": {"equal_mean_free_paths": {"field along a": -12.5, "field along c": -13.2, "mean": -12.7}, "equal_relaxation_times": {"field along a": -4.86, "field along c": -8.03, "mean": -5.92}}, "HSE06": {"equal_mean_free_paths": {"field along a": -11.2, "field along c": -9.06, "mean": -10.5}, "equal_relaxation_times": {"field along a": -5.62, "field along c": -5.42, "mean": -5.55}}, "r²SCAN with spin–orbit coupling": {"equal_mean_free_paths": {"field along a": -11.8, "field along c": -10.4, "mean": -11.3}, "equal_relaxation_times": {"field along a": -6.37, "field along c": -6.63, "mean": -6.46}}}, "its_mean_for_equal_paths": {"sign": "All 5 methods with a value have it negative, though they share that assumption.", "range_across_methods_1e-10_m3_C": 2.2, "as_percent_of_their_mean_size": 19.0}, "from_that_mean": {"r²SCAN": {"sign": "as of electrons", "Hall_density_1e22_per_cm3": 0.534, "Hall_density_per_atom": 0.145, "Hall_mobility_for_each_nm_of_path_cm2_V_s": 3.78}, "PBEsol": {"sign": "as of electrons", "Hall_density_1e22_per_cm3": 0.584, "Hall_density_per_atom": 0.158, "Hall_mobility_for_each_nm_of_path_cm2_V_s": 3.88}, "LAK": {"sign": "as of electrons", "Hall_density_1e22_per_cm3": 0.491, "Hall_density_per_atom": 0.133, "Hall_mobility_for_each_nm_of_path_cm2_V_s": 3.44}, "HSE06": {"sign": "as of electrons", "Hall_density_1e22_per_cm3": 0.596, "Hall_density_per_atom": 0.161, "Hall_mobility_for_each_nm_of_path_cm2_V_s": 3.91}, "r²SCAN with spin–orbit coupling": {"sign": "as of electrons", "Hall_density_1e22_per_cm3": 0.55, "Hall_density_per_atom": 0.149, "Hall_mobility_for_each_nm_of_path_cm2_V_s": 3.85}}, "by_band_in_r²SCAN_for_equal_paths": {"about": "The bands near the Fermi level, upwards in energy, but for those with next to no part. Two that a screw axis sticks together on a face of the zone count as one.", "bands": [{"percent_of_the_conductivity": 33.5, "part_of_the_mean_Hall_coefficient_1e-10_m3_C": 4.72}, {"percent_of_the_conductivity": 66.5, "part_of_the_mean_Hall_coefficient_1e-10_m3_C": -16.4}]}, "magnetoresistance": {"about": "The rise of the resistivity in a field, in % and to no finer than 0.001, for equal paths. It depends only on the field times the path. A mean is over fields and currents along x, y and z. These values have no lab check.", "transverse_mean": {"r²SCAN": {"100 T nm": 1.0, "1000 T nm": 44.0}, "PBEsol": {"100 T nm": 1.1, "1000 T nm": 44.0}, "LAK": {"100 T nm": 1.1, "1000 T nm": 43.0}, "HSE06": {"100 T nm": 1.2, "1000 T nm": 44.0}, "r²SCAN with spin–orbit coupling": {"100 T nm": 1.1, "1000 T nm": 45.0}}, "longitudinal_mean": {"r²SCAN": {"100 T nm": 0.17, "1000 T nm": 5.1}, "PBEsol": {"100 T nm": 0.26, "1000 T nm": 6.0}, "LAK": {"100 T nm": 0.15, "1000 T nm": 4.9}, "HSE06": {"100 T nm": 0.29, "1000 T nm": 6.3}, "r²SCAN with spin–orbit coupling": {"100 T nm": 0.2, "1000 T nm": 5.5}}, "in_r²SCAN_at_100_T_nm": {"field along x": {"current along x": 0.2, "current along y": 0.85, "current along z": 1.5}, "field along y": {"current along x": 0.84, "current along y": 0.21, "current along z": 1.5}, "field along z": {"current along x": 0.81, "current along y": 0.81, "current along z": 0.089}}}, "Fermi_surface": {"r²SCAN": {"rho_lambda_1e-16_ohm_m2": {"along a": 27.7, "along c": 40.1, "mean": 30.9}, "mean_speed_1e5_m_s": 11.9, "ballistic_conductance_1e15_S_m2": {"(0001)": 0.205, "(10-10)": 0.259, "(11-20)": 0.26, "(10-11)": 0.225}}, "PBEsol": {"rho_lambda_1e-16_ohm_m2": {"along a": 24.9, "along c": 35.3, "mean": 27.6}, "mean_speed_1e5_m_s": 11.9, "ballistic_conductance_1e15_S_m2": {"(0001)": 0.231, "(10-10)": 0.29, "(11-20)": 0.289, "(10-11)": 0.253}}, "LAK": {"rho_lambda_1e-16_ohm_m2": {"along a": 32.6, "along c": 50.3, "mean": 36.9}, "mean_speed_1e5_m_s": 11.4, "ballistic_conductance_1e15_S_m2": {"(0001)": 0.166, "(10-10)": 0.219, "(11-20)": 0.22, "(10-11)": 0.186}}, "HSE06": {"rho_lambda_1e-16_ohm_m2": {"along a": 24.0, "along c": 34.7, "mean": 26.8}, "mean_speed_1e5_m_s": 13.4, "ballistic_conductance_1e15_S_m2": {"(0001)": 0.237, "(10-10)": 0.299, "(11-20)": 0.299, "(10-11)": 0.26}}, "r²SCAN with spin–orbit coupling": {"rho_lambda_1e-16_ohm_m2": {"along a": 26.5, "along c": 37.6, "mean": 29.4}, "mean_speed_1e5_m_s": 11.8, "ballistic_conductance_1e15_S_m2": {"(0001)": 0.216, "(10-10)": 0.271, "(11-20)": 0.271, "(10-11)": 0.237}}}, "at_0_K": {"Hall_coefficient_1e-10_m3_C": {"r²SCAN": {"equal_mean_free_paths": {"field along a": -12.2, "field along c": -10.9, "mean": -11.7}, "equal_relaxation_times": {"field along a": -6.1, "field along c": -6.8, "mean": -6.33}}}, "largest_change_of_a_component_with_finer_meshes_and_sheets_in_r²SCAN": {"equal_mean_free_paths": {"1e-10_m3_C": 0.015, "percent_of_the_largest_component": 0.1}, "equal_relaxation_times": {"1e-10_m3_C": 0.013, "percent_of_the_largest_component": 0.2}}}, "copper_calculated_likewise": {"Hall_coefficient_at_295_K_1e-10_m3_C": {"with_the_phonons'_scattering": {"r²SCAN": -0.399, "PBEsol": -0.389, "RPBE": -0.477}, "equal_mean_free_paths": {"r²SCAN": -0.357, "PBEsol": -0.358, "LAK": -0.35, "HSE06": -0.375}, "equal_relaxation_times": {"r²SCAN": -0.452, "PBEsol": -0.453, "LAK": -0.444, "HSE06": -0.472}}, "transverse_magnetoresistance_at_100_T_nm_percent": {"r²SCAN": 0.027, "PBEsol": 0.027, "LAK": 0.027, "HSE06": 0.028}}, "structure_in_r²SCAN": {"conventional_cell": {"lengths_A": [5.437, 5.437, 3.1737], "angles_deg": [90.0, 90.0, 120.0]}, "primitive_vectors_A": [[5.437, 0.0, 0.0], [-2.7185, 4.7086, 0.0], [0.0, 0.0, 3.1737]], "fractional_sites": [["Hg", 0.0, 0.0, 0.0], ["Hg", 0.3333, 0.6667, 0.5], ["Hg", 0.6667, 0.3333, 0.5]]}, "notes_on_the_results": {"doubts": ["Its lattice has imaginary harmonic phonons at 295 K in r²SCAN and PBEsol, of up to 1.9i meV. Whether the real crystal keeps this structure wasn't calculated. In r²SCAN and PBEsol the program warned that its phonons hadn't converged with their meshes."]}, "run_times": ["r²SCAN relaxation of the crystal, with a search for lower electronic states, in our DFT code (3 atoms): 60 s on 32 vCPUs (AMD EPYC 9755).", "r²SCAN Fermi sheets at 295 K, with their orbits in a magnetic field, in our DFT code (3 atoms): 66 s on 16 vCPUs (Intel Xeon).", "r²SCAN Fermi sheets at 0 K, with their orbits in a magnetic field, in our DFT code, 2 runs (3 atoms): 24 to 36 s each on 16 vCPUs (Intel Xeon).", "PBEsol Fermi sheets at 295 K, with their orbits in a magnetic field, in our DFT code (3 atoms): 36 s on 16 vCPUs (Intel Xeon).", "LAK Fermi sheets at 295 K, with their orbits in a magnetic field, in our DFT code (3 atoms): 52 s on 16 vCPUs (Intel Xeon).", "HSE06 Fermi sheets at 295 K, with their orbits in a magnetic field, in our DFT code (3 atoms): 163 s on 16 vCPUs (Intel Xeon).", "r²SCAN with spin–orbit coupling Fermi sheets at 295 K, with their orbits in a magnetic field, in our DFT code (3 atoms): 65 s on 16 vCPUs (AMD EPYC).", "r²SCAN phonons and their Hall coefficient, in our DFT code (3 atoms): 288 s on 32 vCPUs (AMD EPYC).", "PBEsol relaxation of the crystal, with a search for lower electronic states, in our DFT code (3 atoms): 25 s on 32 vCPUs (AMD EPYC 9755).", "PBEsol phonons and their Hall coefficient, in our DFT code (3 atoms): 462 s on 32 vCPUs (Intel Xeon).", "RPBE relaxation of the crystal, with a search for lower electronic states, in our DFT code (3 atoms): 164 s on 32 vCPUs (Intel Xeon).", "phonons and their Hall coefficient in our DFT code, with no result as it stopped with an error, 2 runs: 544 to 1,477 s each on 32 vCPUs (Intel Xeon)."]}